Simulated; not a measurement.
{"formula": "Ba2CrTaO6", "space_group": "Fm-3m", "property": "magnetic ground state among collinear orders", "method": {"name": "r²SCAN+U (U = 1 eV on Cr)", "program": "dft", "known_error": "On oxides and halides with a U in our tests, it told rightly whether a magnet has a net moment or is an antiferromagnet in 158 of 184, missed measured ordered moments by 0.3 μB on average, and gave an order to 10 of 11 that really have none. Its competing phases and elements may have used one too. Put on one zero, their energies agreed within 0.13 meV per atom in nine of ten, but about one magnetic run in fifty ended in another state."}, "notes": ["The moments are spins alone, and a site's is that within a sphere whose radius is about 0.4 of its atom's shortest bond.", "The values with spin–orbit coupling rest on a further run, with no atom moved and the spins started along c. All the others leave it out.", "In our tests on oxides, the gap in r²SCAN with a U missed measured ones by 0.5 eV on average, and was about as often too wide as too narrow."], "caution": "Some of these results are doubtful; see the notes after them.", "structure": {"cell": {"a": 8.061}, "sites": [["Ba", "8c", 0.25, 0.25, 0.25], ["Cr", "4a", 0, 0, 0], ["Ta", "4b", 0.5, 0.5, 0.5], ["O", "24e", 0.2519, 0, 0]], "relaxed_in": "r²SCAN+U (U = 1 eV on Cr)", "starting_structure": "a calculated one from the Alexandria database"}, "values": {"magnetic_order": "antiferromagnetic", "kind_of_order_is_decided_in_this_method": true, "net_moment_μB_per_formula_unit": 0.0, "site_moments_μB": {"Cr": [2.44, -2.44]}, "with_spin_orbit": {"sizes_of_spin_moments_μB": {"Cr": 2.44}}, "without_it_on_the_same_k_points": {"sizes_of_spin_moments_μB": {"Cr": 2.44}}, "list_of_orders": [{"order": "the ground state's order (spins opposed in 2/3 of the Cr–Cr pairs at 5.70 Å)", "energy_meV_per_magnetic_atom": -17.5}, {"order": "spins opposed in half of the Cr–Cr pairs at 5.70 Å", "energy_meV_per_magnetic_atom": -15.7}, {"order": "parallel spins", "energy_meV_per_magnetic_atom": 0}, {"order": "no moments", "energy_meV_per_magnetic_atom": 2988}]}, "ground_state": {"method": "r²SCAN+U", "program": "dft", "energy_above_hull_meV_per_atom": 0}, "notes_on_the_results": {"notes": ["By their coarse meshes of k-points, the list's energies can be several meV off.", "Spins are opposed in 2/3 of the Cr–Cr pairs at 5.70 Å and in none at 8.06 Å. The spins form alternating (100) layers, 4.0 Å apart.", "This is the lowest state found from four collinear starts. The list's distances and energies, per Cr, are from rougher runs with fewer k-points, on the structure relaxed from parallel spins. With the full k-points, and relaxed only where that promised a gain, this state lies 17.3 meV per Cr below parallel spins. Relaxing this order promised next to no gain, so its structure is the one to which the parallel start relaxed. In rougher runs, whose k-points may differ, another magnetic order has nearly the lowest one's energy, and a gap in r²SCAN+U that is about 0.5 eV wider. In the list, the state at +2988 is a metal."]}}